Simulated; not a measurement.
{"what": "The passage of one Ga atom through graphene with a divacancy whose 4 rim atoms are replaced by N and O in turn.", "series": ["Metals through graphene with a divacancy whose 4 rim atoms are replaced by N and O in turn (the metal changes)", "Ga through openings in graphene (the opening changes)"], "method": "Plane-wave PAW DFT in our DFT code, with a smooth cutoff about 540 eV, Gaussian smearing of 0.05 eV, a dipole correction and a search for lower electronic states at each minimum and top. Structures, and every value that names no other method, are from r²SCAN+rVV10 on a shifted 2×2 k-mesh, at its own lattice constant. The values of HSE06+rVV10, rev-vdW-DF2, RPBE are single points at those structures, and not their own minima or saddles. HSE06's rVV10 has our DFT code's own fitted damping. RPBE has no dispersion. Each value under energies includes the change that r²SCAN+rVV10 gave on a shifted 4×4 k-mesh. The periodic cell is neutral, with one guest, and the sheet free-standing, with no substrate, metal film or field. Energies are static, with no zero-point or thermal terms, and with collinear spin and no spin–orbit coupling.", "search": "The learned potential PET-MAD-S 1.6 proposed the structures: it dropped the atom on up to ten spots of each face (or of one, where they're alike) and put it at 16 random places in the sheet, all within 2.5 Å of the defect's middle, and relaxed 6 ways through, of which 1 had its minima relaxed in DFT. The minima and tops given here were then relaxed in r²SCAN+rVV10, with every atom free and the cell fixed, the tops by a climbing elastic band. The atom was also dropped into the widest channel in r²SCAN+rVV10 itself. The path is the lowest over all those hops, which may be joined through copies by symmetry. Hops that looked far lower than the highest weren't climbed. No path was tried on which the atom stays behind in place of one of the sheet's, so a lower route may exist.", "lab_check": "The barriers are unchecked, as we found no measured one for a metal's passage through a known opening. Against related measurements, mostly on supported sheets or bulk crystals, r²SCAN+rVV10 missed two of our marks. Taking a top under the free atom's energy plus 0.3 eV as passable, it gave 4 of 5 reported outcomes (3 of them inferred with DFT's help), but not the only one that was blocked, Au at bilayer silica. For K on graphene it gave a binding 46% (0.46 eV) stronger, and a height just over 7% lower, than those on graphite, against marks of 25% and 7%. It met our marks on 6 bond lengths in graphene's holes (1.2% off on average; 4 are EXAFS fits of N-doped carbon powders) and on adatoms' sites and magnetism (5 of 6 right, but not Co's site).", "known_errors": "The search can miss a lower path or minimum. A second one, with other random starts and twice the effort, moved 5 of 58 random cases' barriers by over 0.1 eV: one down by 0.4 eV (53%), and four up by 8 to 14%. Another learned potential led DFT to a barrier over 0.1 eV lower in 2 of 27 (by 4 to 5%), and to such a deeper minimum in 1 of 28 (by 7% of its binding). Cells about twice as large moved 10 barriers by 0.05 eV on average (1.5% of their mean, but 45% of the smallest), and their binding energies by up to 7%, though the cases that depend most on the k-mesh weren't among them. In 4 cases VASP, on the same structures, differed by up to 0.02 eV in the barrier (at most 8%) and up to 0.13 eV in the binding energy (29% of that one).", "definitions": "A minimum counts if the guest has pulled none of the sheet's atoms from its place and lies within 3.3 Å of the defect's axis, or else only where no other was found. A landing is the lowest such one that an atom dropped from that side relaxed into, which can lie within the sheet, or at which the proposed paths stopped at over 0.5 Å from the middle on that side, if the way from there has the same top. A barrier is the path's top over that landing, so it leaves out the energy to get away again afterwards. The binding energy is the free atom's and the empty sheet's, less that of the deepest minimum that counts, which needn't lie on the path. A height is over the sheet's middle plane, as that lies about the atom. The solid metal is α-Ga.", "empty_sheet": {"cell": "C66O2N2", "unstrained_lattice_constant_A": 2.455, "faces_are_alike": true, "widest_straight_channel_radius_to_the_nuclei_A": 1.89, "buckling_A": 0.01, "cell_moment_muB": {"r²SCAN+rVV10": 0.0, "HSE06+rVV10": 0.0, "rev-vdW-DF2": 0.0, "RPBE": 0.0}, "work_function_of_the_upper_face_eV": 4.34, "about": "This is the lowest form that was found from starts near the plain cut. One whose atoms have hopped to other sites could be lower.", "largest_move_as_the_opening_relaxed_A": 0.11}, "free_atom_moment_muB": {"r²SCAN+rVV10": 1.0, "HSE06+rVV10": 1.0, "rev-vdW-DF2": 1.0, "RPBE": 1.0}, "energies": {"barrier_from_above_eV": {"r²SCAN+rVV10": 1.77, "HSE06+rVV10": 1.68, "rev-vdW-DF2": 2.14, "RPBE": 2.36}, "binding_energy_eV": {"r²SCAN+rVV10": 2.74, "HSE06+rVV10": 2.65, "rev-vdW-DF2": 2.6, "RPBE": 1.87}, "top_over_the_free_atom_eV": {"r²SCAN+rVV10": -0.97, "HSE06+rVV10": -0.97, "rev-vdW-DF2": -0.46, "RPBE": 0.49}, "deepest_minimum_over_the_solid_metal_eV": {"r²SCAN+rVV10": 0.29}, "top_over_the_solid_metal_eV": {"r²SCAN+rVV10": 2.06}, "deepest_minimum_over_an_adatom_on_the_perfect_sheet_eV": {"r²SCAN+rVV10": -1.76, "HSE06+rVV10": -1.65, "rev-vdW-DF2": -1.58, "RPBE": -1.39}, "top_over_an_adatom_on_the_perfect_sheet_eV": {"r²SCAN+rVV10": 0.01, "HSE06+rVV10": 0.03, "rev-vdW-DF2": 0.55, "RPBE": 0.97}}, "agreement": {"barrier_from_above": "The 4 functionals span 0.68 eV (38% of r²SCAN+rVV10's value), and agree on the sign.", "binding_energy": "The 4 functionals span 0.87 eV (32% of r²SCAN+rVV10's value), and agree on the sign.", "top_over_the_free_atom": "The 4 functionals span 1.46 eV (151% of r²SCAN+rVV10's value), and differ in sign."}, "rates": {"about": "log₁₀ of the passages a second of an atom at the upper landing, by Arrhenius's law with an assumed, and not calculated, attempt frequency of 10¹³ per second. It leaves out getting away on the far side, and the atom's leaving by easier ways.", "at_100_C": {"r²SCAN+rVV10": -10.9, "HSE06+rVV10": -9.7, "rev-vdW-DF2": -15.9, "RPBE": -18.9, "spread_in_decades": 9.2}, "at_400_C": {"r²SCAN+rVV10": -0.3, "HSE06+rVV10": 0.4, "rev-vdW-DF2": -3.0, "RPBE": -4.7, "spread_in_decades": 5.1}}, "landing_from_above": {"height_A": 1.4, "nearest_neighbours_A": {"N": [2.29, 2.29], "O": [2.4, 2.4]}, "guest_hirshfeld_moment_muB": 0.0, "guest_bader_charge_e": 0.74, "largest_move_of_a_sheet_atom_A": 0.13, "cell_moment_muB": {"r²SCAN+rVV10": 0.0, "HSE06+rVV10": 0.0, "rev-vdW-DF2": 0.0, "RPBE": 0.0}, "work_function_of_the_upper_face_eV": 3.94}, "top_of_the_path": {"height_A": -0.0, "nearest_neighbours_A": {"N": [1.84, 1.84], "O": [1.94, 1.94]}, "guest_hirshfeld_moment_muB": 0.0, "guest_bader_charge_e": 1.77, "largest_move_of_a_sheet_atom_A": 0.11, "cell_moment_muB": {"r²SCAN+rVV10": 0.0, "HSE06+rVV10": 0.0, "rev-vdW-DF2": 0.0, "RPBE": 0.0}, "work_function_of_the_upper_face_eV": 3.54, "energy_of_bending_the_sheet_alone_eV": 1.21}, "path": {"about": "From above to below, in r²SCAN+rVV10, without the finer mesh. Energies count from the landing from above, and the images' include the smearing's entropy.", "steps": [{"minimum_eV": 0.0, "height_A": 1.4, "nearest_neighbours_A": {"N": [2.29, 2.29], "O": [2.4, 2.4]}}, {"hop": "climbed", "top_eV": 1.88, "images_height_A": [1.4, 0.95, -0.0, -0.68, -1.26, -1.4], "images_eV": [0.0, 0.48, 1.88, 1.17, 0.06, 0.0], "images_cell_moment_muB": [0, 0, 0, 0, 0, 0]}, {"minimum_eV": 0.0, "height_A": -1.4, "nearest_neighbours_A": {"N": [2.29, 2.29], "O": [2.4, 2.4]}}], "crosses_this_far_from_the_axis_A": 0.0}, "structures": {"about": "Cartesian positions in Å, from r²SCAN+rVV10, of the guest and of 24 of the sheet's atoms about its way.", "cell": [[14.728, 0.0, 0.0], [-7.364, 12.755, 0.0], [0.0, 0.0, 14.0]], "empty": ["C -1.78 2.49 0.00", "O -0.57 1.84 0.00", "C -1.82 3.90 0.00", "C 1.82 -3.90 0.00", "O 0.57 -1.84 0.00", "C 1.78 -2.49 0.00", "N 1.84 0.41 0.00", "C 2.99 -0.27 0.00", "C 0.62 2.51 0.00", "C 1.84 1.75 0.00", "C 0.63 3.90 0.00", "C 2.97 -1.73 0.00", "C 4.28 0.38 0.00", "C 3.06 2.50 0.00", "C 4.29 1.79 0.00", "C -4.28 -0.38 0.00", "C -4.29 -1.79 0.00", "C -3.06 -2.50 0.00", "C -2.99 0.27 0.00", "N -1.84 -0.41 0.00", "C -2.97 1.73 0.00", "C -0.63 -3.90 0.00", "C -1.84 -1.75 0.00", "C -0.62 -2.51 0.00"], "landing_from_above": ["Ga 0.00 0.01 1.45", "C -1.79 2.50 0.04", "O -0.56 1.85 0.02", "C -1.82 3.90 0.00", "C 1.82 -3.90 0.02", "O 0.56 -1.85 0.04", "C 1.79 -2.50 0.05", "N 1.82 0.43 0.11", "C 2.98 -0.28 0.07", "C 0.64 2.54 -0.02", "C 1.84 1.79 0.01", "C 0.63 3.93 -0.05", "C 2.97 -1.73 0.07", "C 4.26 0.37 0.03", "C 3.07 2.51 -0.03", "C 4.29 1.79 0.00", "C -4.26 -0.37 0.04", "C -4.29 -1.79 0.00", "C -3.07 -2.51 -0.02", "C -2.98 0.28 0.09", "N -1.82 -0.43 0.13", "C -2.97 1.73 0.08", "C -0.63 -3.93 -0.02", "C -1.84 -1.79 0.03", "C -0.64 -2.54 0.01"], "top_of_the_path": ["Ga 0.00 0.00 0.00", "C -1.81 2.53 -0.01", "O -0.52 1.87 -0.02", "C -1.81 3.91 -0.01", "C 1.81 -3.91 0.01", "O 0.52 -1.87 0.02", "C 1.81 -2.53 0.01", "N 1.78 0.47 -0.01", "C 2.99 -0.30 0.00", "C 0.68 2.60 -0.02", "C 1.85 1.85 -0.01", "C 0.64 3.98 -0.02", "C 2.97 -1.72 0.00", "C 4.24 0.37 0.00", "C 3.08 2.53 -0.01", "C 4.30 1.79 -0.01", "C -4.24 -0.37 0.00", "C -4.30 -1.79 0.00", "C -3.08 -2.53 0.01", "C -2.99 0.30 0.00", "N -1.78 -0.47 0.00", "C -2.97 1.72 0.00", "C -0.64 -3.98 0.01", "C -1.85 -1.85 0.01", "C -0.68 -2.60 0.01"]}, "run_times": ["relaxation with r²SCAN+rVV10 in our DFT code (2 atoms): 4 s on 8 vCPUs (AMD EPYC).", "starting structures, relaxed by the learned potential PET-MAD-S 1.6 (70 atoms): 54 s on 4 vCPUs (AMD EPYC).", "r²SCAN+rVV10 relaxations in our DFT code, with searches for lower electronic states, 8 runs (70 to 71 atoms): 152 to 368 s each on 16 vCPUs (AMD EPYC, Intel Xeon).", "a search for resting places and paths, by the learned potential PET-MAD-S 1.6 (71 atoms): 353 s on 8 vCPUs (Intel Xeon).", "r²SCAN+rVV10 climbing elastic band in our DFT code, with a search for lower electronic states at its top (71 atoms): 736 s on 16 vCPUs (Intel Xeon).", "single points in our DFT code, with searches for lower electronic states, by r²SCAN+rVV10, rev-vdW-DF2, RPBE, 4 runs (1 to 71 atoms): 339 to 907 s each on 16 vCPUs (AMD EPYC, Intel Xeon).", "HSE06+rVV10 single point in our DFT code, started from r²SCAN+rVV10's, with searches for lower electronic states, 2 runs (71 atoms): 35 to 39 s each on one H100.", "single points in our DFT code, with searches for lower electronic states, by r²SCAN+rVV10 (70 atoms): 843 s on 16 vCPUs (Intel Xeon).", "HSE06+rVV10 single point in our DFT code, started from r²SCAN+rVV10's, with searches for lower electronic states, 2 runs (1 to 70 atoms): 23 to 43 s each on one H200.", "r²SCAN+rVV10 relaxation of the solid metal in our DFT code (4 atoms): 34 s on 8 vCPUs (AMD EPYC)."]}